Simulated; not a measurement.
{"formula": "Y3ReO7", "space_group": "C222_1", "property": "surface energy and band edges", "of": {"face": "(1 1 0)", "terminations": ["half a plane of O, with O at 0.13 Å and 2 O at 0.38 Å beneath it as cut", "half a plane of O, with 2 O at 1.38 Å beneath it as cut"]}, "method": {"name": "r²SCAN on a slab", "program": "dft"}, "notes": ["The cut leaves half of one plane on each side, and a face that ends in a whole plane can have very different values.", "The cut breaks 13.7 Y–O (2.21 to 3.05 Å) and 3.2 Re–O (1.89 to 2.00 Å) bonds per nm², for the two new faces together.", "The slab's two sides differ, so its energy and stress are their means, and any pair of numbers is in the order of the terminations.", "The slab is bare and stoichiometric. A learned potential (PET-OMat) chose its cut.", "The values leave out spin–orbit coupling.", "The remaining notes are on the crystal's structure and ground state.", "The magnetic orders were compared without spin–orbit coupling, which is strong on Re, and can change which is lowest.", "r²SCAN can choose the wrong magnetic order, or give one to a crystal that really has none."], "caution": "Some of these results are doubtful; see the notes after them.", "values": {"mean_surface_energy_J_per_m2": null, "ionisation_energy_eV": null, "electron_affinity_eV": null}, "structure": {"cell": {"a": 7.478, "b": 10.467, "c": 7.395}, "sites": [["Y", "4a", 0.0379, 0, 0], ["Y", "8c", 0.2321, 0.2676, 0.7569], ["Re", "4a", 0.502, 0, 0], ["O", "4b", 0, 0.13, 0.25], ["O", "4b", 0, 0.5727, 0.25], ["O", "4b", 0, 0.8631, 0.25], ["O", "8c", 0.1748, 0.3705, 0.038], ["O", "8c", 0.2029, 0.378, 0.4762]], "relaxed_in": "r²SCAN", "starting_structure": "a calculated one from the Materials Cloud three-dimensional crystals database, as copied in the data set Massive Atomic Diversity", "slab": {"atoms": 132, "thickness_A": 18.3, "surface_cell": {"a": 6.43, "b": 14.79, "gamma": 90.0}}}, "ground_state": {"method": "r²SCAN", "program": "dft", "energy_above_hull_meV_per_atom": 24, "magnetic_order": "antiferromagnetic"}, "notes_on_the_results": {"notes": ["As cut, the slab seems to have an electric field inside, from a polar cut or from charge that passes between its sides, and it wasn't relaxed. Another termination of this face needn't have one. Such a field tilts a slab's levels, and makes its energy depend on its thickness. So its figures are unreliable, and none is given as a value.", "The remaining notes are on the crystal's structure and ground state.", "Without a U, the gap in r²SCAN of a compound with moments on an open d shell can be several times too narrow."], "on_the_method": {"known_error": "None applies, since it gives no value."}}, "run_times": {"this_property": ["The learned potential PET-OMat, first guess at the structure, which DFT may not use (22 atoms): 10 s on 4 vCPUs (AMD EPYC).", "The learned potential PET-OMat, screening and relaxations of candidate slabs, 5 runs: from 83 s (at most 96 atoms, 1 face) to 13 min (at most 96 atoms, 13 faces) on 16 vCPUs (AMD EPYC), summing to 22 min.", "r²SCAN relaxation in a fixed cell, 4 runs (spin-polarised, cell with vacuum): from 2.4 min (44 atoms, 16 k-points, 8 steps) to 3.8 min (132 atoms, 6 k-points, 7 steps) on 16 vCPUs (AMD EPYC), summing to 13 min.", "r²SCAN single point, 22 runs (spin-polarised): from 24 s (22 atoms, 5×5×5 k-mesh) to 15 min (132 atoms, 15 k-points, cell with vacuum) on 16 vCPUs (AMD EPYC), summing to 86 min.", "r²SCAN single point, 3 runs (spin-polarised, cell with vacuum): from 9.9 min (110 atoms, 54 k-points) to 20 min (132 atoms, 45 k-points) on 32 vCPUs (AMD EPYC), summing to 46 min.", "r²SCAN single point with band energies, 3 runs (spin-polarised): from 14 s (22 atoms, 64 k-points, bands at 1 k-point) to 7.5 min (132 atoms, 12 k-points, bands at 14 k-points, cell with vacuum) on 16 vCPUs (AMD EPYC), summing to 11 min.", "r²SCAN single point with band energies (22 atoms, 36 k-points, bands at 1 k-point, spin-polarised): 36 s on 4 vCPUs (AMD EPYC).", "HSE06 single point with band energies (22 atoms, 36 k-points, bands at 2 k-points, spin-polarised): 77 s on 16 vCPUs (AMD EPYC).", "HSE06 single point, 2 runs (spin-polarised, cell with vacuum): 3.9 min (44 atoms, 9 k-points) and 16 min (88 atoms, 6 k-points) on 16 vCPUs (AMD EPYC).", "Together these used 65 vCPU-hours.", "These runs were for 6 cuts of its faces together."]}}